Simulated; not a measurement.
{"step": "Si• + H₂ → Si–H + H", "site": "a dangling bond on Si, backed by two N and one O", "place": "3.4 Å into the amorphous Si₂N₂O from interface 2, Si(001) under Si₂N₂O", "stack": "Si₂N₂O on Si(001)", "series": ["a molecule that passivates one dangling bond and frees an H atom (at H176, a dangling bond on Si, backed by two N and one O) in a stack of Si₂N₂O on Si(001), by the molecule", "the step X• + H₂ → X–H + H (X is the site's own atom), at the dangling bonds in a stack of Si₂N₂O on Si(001)"], "model": "The clean cell has 244 atoms and is 11.5 × 11.5 Å in the plane. It repeats 18 Å of Si and 10 Å of amorphous Si₂N₂O, with no vacuum. In the plane the Si has r²SCAN's lattice constant (a = 5.444 Å). The film is one small, fully bonded network of about 2.9 g/cm³, which stands in for the glass. The channel's atoms with one, two and three bonds to O or N number 2, 6 and 1 at interface 1, and 2, 6 and 1 at interface 2. The cell is one of 48 networks that were annealed by switching bonds under a model of springs, with eight H atoms on chosen sorts of site. The learned potential PET-MAD relaxed the lowest, and r²SCAN chose among eight for a low energy, a clean gap, a small field in the channel and a usual density. The first choice broke bonds as it aged, and this is a later one. The cell was aged until 47 anneals and pushes with PET-MAD proposed nothing that r²SCAN put 0.01 eV lower. r²SCAN then relaxed its atoms and its period. A real interface has many local structures, and this is only one.", "method": "Plane-wave PAW DFT in our DFT code, with waves that fade out about a cutoff of 510 eV and end at 561, the one k-point (¼, ¼, ¼) and 0.01 eV of Gaussian smearing. A model of springs sketched routes for this step, with its possible partners and the sides from which they meet. A learned potential followed those, and proposed 2 routes. The meta-GGA r²SCAN took a single point at each one's top, and relaxed the ends of each, with all atoms free in a fixed lattice. It ran a climbing-image nudged elastic band of five inner images on 2 of them, and the one with about the lowest top is given, with a preference for the named bonds and for low ends. The screened hybrid HSE06 then relaxed that route's ends and band again. The values in the double range-separated hybrid HISS and the long-range corrected hybrid LC-ωPBE are single points on HSE06's structures. The values in r²SCAN+rVV10 and the GGA RPBE are single points on r²SCAN's structures. The periodic images of each stage's fitted dipole are removed by this study's own model of layered dielectrics. Every functional's start, top and end were solved with a search for lower electronic states. This is one step at one site of one model, and another mechanism can be lower. The energies have no vibrations, tunnelling or temperature.", "known_errors": "Against 10 measured activation energies of H₂'s reaction with dangling bonds and of the H's loss, with zero-point terms, HSE06 was 0.35 eV off on average (16% of their size). That missed our marks, but beat predicting no change between like cases. The others' mean misses were: HISS 0.36 eV (17%), r²SCAN 0.39 eV (18%). At the Si and Ge of a channel, its barriers counted from H₂ in the gas were on average 0.33 eV too low (21%), and its energies to free an H atom 0.48 eV too high (18%). Some of the measured barriers count from H₂ dissolved in the oxide, which could move that first error by 0.1 eV (6%) either way. Those are all in Si, SiGe, SiC or SiO₂, and no other material's, passivant's or step's energy was checked. In 162 cases drawn at random, a wider search from another seed found a top over 0.1 eV lower in r²SCAN for 11, by up to 1.05 eV (65% of its barrier). In 124 cases, VASP's r²SCAN barrier on the same structures differed by 0.01 eV on average (0.9%). A site alone was relaxed once from the clean stack's structure, with no search for lower forms. ", "notes": ["In HSE06 and r²SCAN the H that is given off ends bonded to Si2, and not as a free atom.", "In HSE06 the program warned that an end may lie above its minimum, which would make the barrier from it too low.", "In r²SCAN another route's end, with the products placed otherwise, lies 0.19 eV under this one's, so the barrier from there is that much higher.", "In HSE06, HISS, LC-ωPBE, r²SCAN, r²SCAN+rVV10 and RPBE the end has spin or a change of bonds elsewhere in the stack. Its energy then depends on this thin cell, so no barrier or reaction energy uses it."], "conventions": "The reaction energy is the end's less the start's. Each is this route's own local minimum, with the reactants or the products side by side, and their lowest form can lie well under it. Atoms keep their numbers in the clean stack, but for added ones and the site's own H, which follow those, and z runs across the layers. Each near atom is given in one periodic image, so a bond may cross the cell's edge. An IAO charge is an atom's charge in our DFT code's intrinsic atomic orbitals.", "bonds_in_HSE06": {"broken": ["Si2–Si11", "H245–H246"], "formed": ["Si2–H246", "Si175–H245"]}, "barrier_eV": {"HSE06": 0.79, "HISS": 0.8, "LC-ωPBE": 0.85, "r²SCAN": 0.79, "r²SCAN+rVV10": 0.79, "RPBE": 0.91}, "eV over the neutral dangling bond alone and H₂ in the gas": {"start": {"HSE06": 0.4, "HISS": 0.33, "LC-ωPBE": 0.35, "r²SCAN": 0.33, "r²SCAN+rVV10": 0.22, "RPBE": 0.71}, "top": {"HSE06": 1.18, "HISS": 1.12, "LC-ωPBE": 1.21, "r²SCAN": 1.12, "r²SCAN+rVV10": 1.01, "RPBE": 1.62}}, "eV over the neutral passivated site alone and a free H atom": {"start": {"HSE06": -0.44, "HISS": -0.39, "LC-ωPBE": -0.41, "r²SCAN": -0.65, "r²SCAN+rVV10": -0.74, "RPBE": -0.48}, "top": {"HSE06": 0.35, "HISS": 0.4, "LC-ωPBE": 0.44, "r²SCAN": 0.14, "r²SCAN+rVV10": 0.05, "RPBE": 0.43}}, "reaction_energy_between_the_separated_parts_eV": {"HSE06": 0.84, "HISS": 0.72, "LC-ωPBE": 0.77, "r²SCAN": 0.98, "r²SCAN+rVV10": 0.96, "RPBE": 1.19}, "agreement_of_the_functionals": {"spread_of_the_barrier": "0.12 eV, or 15% of HSE06's barrier"}, "paths": {"HSE06": {"distance_along_it_angstrom": [0.0, 1.04, 1.87, 3.1, 4.4, 6.2, 7.26], "uncorrected_energy_eV": [0.0, 0.26, 0.79, 0.44, -0.19, -0.06, -0.18], "lengths_angstrom": {"Si2–Si11": [2.37, 2.37, 2.37, 2.37, 2.35, 2.49, 3.22], "Si2–H246": [2.76, 3.12, 3.4, 2.65, 2.63, 1.58, 1.49], "Si175–H245": [2.59, 2.03, 1.51, 1.43, 1.43, 1.43, 1.43], "H245–H246": [0.74, 0.76, 1.19, 2.74, 3.66, 3.72, 3.04]}}, "r²SCAN": {"distance_along_it_angstrom": [0.0, 0.91, 1.85, 2.81, 3.94, 5.39, 6.29], "uncorrected_energy_eV": [0.0, 0.2, 0.79, 0.53, 0.04, -0.1, -0.17], "lengths_angstrom": {"Si2–Si11": [2.37, 2.37, 2.37, 2.37, 2.35, 2.55, 3.2], "Si2–H246": [2.75, 3.03, 3.38, 2.79, 2.43, 1.56, 1.49], "Si175–H245": [2.58, 2.07, 1.51, 1.43, 1.43, 1.43, 1.43], "H245–H246": [0.74, 0.76, 1.19, 2.46, 3.49, 3.65, 3.02]}}}, "hydrogen's_vibrations_in_r²SCAN": {"moving_atoms_with_all_others_held": ["H245", "H246"], "harmonic_modes_per_cm": {"start": [290, 394, 458, 565, 648, 4384], "top": ["1096i", 442, 622, 712, 935, 2028], "end": [648, 724, 827, 995, 2138, 2536], "H₂ in the gas": [4437]}, "zero_point_energy_to_add_eV": {"barrier": {"H": -0.124, "D": -0.088}, "top_over_H₂_in_the_gas": {"H": 0.02, "D": 0.01}, "reverse_barrier": {"H": -0.194, "D": -0.137}, "reaction_energy": {"H": 0.07, "D": 0.05}}}, "rates": {"about": "Estimates as (kT/h) exp(−barrier/kT), with any zero-point term above, and with no entropy or tunnelling. They are for atoms that already lie as at that end, so the supply of a reactant isn't in them. A barrier under 0.15 eV has none, nor has a path with no top between its ends, or an end that is held or that lies over a dip. The isotope ratio is from the harmonic partition functions of the modes above. An error of 0.1 eV is a factor of 18 at 125 °C, and of 6 at 400 °C.", "forward at 125 °C": {"log10_per_second": {"HSE06": 4.5, "HISS": 4.4, "LC-ωPBE": 3.7, "r²SCAN": 4.5, "r²SCAN+rVV10": 4.5, "RPBE": 3.0}, "spread_in_decades": 1.5, "rate_over_that_with_D_for_every_moving_H": 4.1}, "forward at 400 °C": {"log10_per_second": {"HSE06": 8.2, "HISS": 8.1, "LC-ωPBE": 7.7, "r²SCAN": 8.2, "r²SCAN+rVV10": 8.2, "RPBE": 7.3}, "spread_in_decades": 0.9, "rate_over_that_with_D_for_every_moving_H": 2.7}}, "electrons_in_HSE06": {"gap of Si, eV": 1.13, "start": {"iao_charges": {"H245": 0.02, "H246": -0.01, "Si175": 1.21}, "hirshfeld_spins": {"Si175": 0.57}, "localised orbitals over the valence edge of Si": [{"eV": -0.29, "spin": "up", "filling": 1.0, "largest_shares": {"Si175": 0.49, "N160": 0.08}}]}, "top": {"iao_charges": {"H245": -0.09, "H246": -0.03, "Si175": 1.36}, "hirshfeld_spins": {"H246": 0.44, "Si175": 0.19, "H245": 0.08}, "localised orbitals over the valence edge of Si": [{"eV": -0.7, "spin": "up", "filling": 1.0, "largest_shares": {"H246": 0.15, "H245": 0.07, "Si175": 0.04}}]}, "end": {"iao_charges": {"H245": -0.15, "H246": -0.12, "Si175": 1.37}, "hirshfeld_spins": {"Si11": 0.44}}}, "ends_in_HSE06": {"start": [{"atom": "H245", "bonds_angstrom": {"H246": 0.745}}, {"atom": "H246", "bonds_angstrom": {"H245": 0.745}}, {"atom": "Si175", "bonds_angstrom": {"O232": 1.675, "N151": 1.715, "N160": 1.755}, "bond_angles_degrees": [105.0, 115.4, 115.6]}], "end": [{"atom": "H245", "bonds_angstrom": {"Si175": 1.432}}, {"atom": "H246", "bonds_angstrom": {"Si2": 1.491}}, {"atom": "Si175", "bonds_angstrom": {"H245": 1.432, "O232": 1.667, "N151": 1.709, "N160": 1.753}, "bond_angles_degrees": [96.9, 104.4, 108.7, 111.2, 117.0, 118.3]}]}, "near_atoms_in_HSE06_angstrom": {"start": {"H246": [-0.38, -0.31, 0.63], "H245": [0.2, 0.1, 0.42], "Si175": [0.64, -0.95, -1.91], "O243": [-0.88, 1.8, -1.07], "O232": [1.89, -1.0, -0.79], "O242": [-2.65, 0.13, -0.21], "Si214": [-2.04, 1.65, 0.03], "O229": [0.94, 2.22, 1.3], "N160": [-0.62, -2.14, -1.67], "N144": [0.51, -2.71, 0.87], "N154": [-1.76, 1.67, 1.72], "Si4": [-0.16, 1.76, 2.45], "Si198": [2.05, -2.37, 0.11], "Si2": [-0.17, -2.37, 2.45], "Si192": [0.04, -3.38, -0.66], "Si193": [-0.64, 2.25, -2.61], "Si10": [0.35, -0.32, 3.59], "O222": [-0.38, 1.04, -3.65], "N151": [1.11, -1.12, -3.55], "H120": [-3.02, -2.18, 1.14], "Si201": [-1.95, -2.29, -2.77], "N162": [1.74, -3.53, -1.13], "Si8": [-2.61, -2.32, 2.55], "Si186": [0.96, 0.4, -4.24], "Si11": [0.38, -4.15, 3.91]}, "top, those over 0.1 Å from the start": {"H246": [0.0, 0.0, 0.0], "H245": [0.17, 0.2, -1.16], "Si175": [0.71, -1.04, -1.85], "O243": [-0.93, 1.94, -1.06], "O232": [2.03, -1.11, -0.83]}, "end, those over 0.1 Å from the start": {"H246": [-0.87, -0.72, 1.04], "H245": [0.27, 0.31, -1.58], "Si175": [0.7, -1.03, -1.87], "O232": [1.94, -1.08, -0.75], "N144": [0.52, -2.81, 0.87], "Si2": [-0.43, -1.81, 1.95], "H120": [-3.28, -2.12, 1.19], "Si8": [-2.71, -2.3, 2.53]}}, "other_routes_in_r²SCAN": ["Its top lies 0.14 eV over the given one's."], "run_times": ["r²SCAN relaxation in our DFT code (244 atoms): 43 s on 16 vCPUs (AMD EPYC).", "r²SCAN single point with a search for lower states in our DFT code, 5 runs (243 to 245 atoms): 87 to 197 s each on 16 vCPUs (AMD EPYC).", "sketches of the reaction's routes from a model of springs: 4 s on 2 vCPUs (AMD EPYC).", "searches for saddles and their ends with a learned potential, and not DFT (245 atoms): 33 s on one shared H100.", "r²SCAN single point in our DFT code, 2 runs (245 atoms): 48 to 64 s each on 16 vCPUs (AMD EPYC).", "r²SCAN relaxation of a reaction's end in our DFT code, 5 runs (243 to 245 atoms): 109 to 173 s each on 16 vCPUs (AMD EPYC, Intel Xeon).", "r²SCAN elastic band in our DFT code, 2 runs (245 atoms): 1,771 to 4,196 s each on 16 vCPUs (AMD EPYC, Intel Xeon).", "HSE06 relaxation in our DFT code (244 atoms): 251 s on 16 vCPUs (AMD EPYC).", "HSE06 single point with a search for lower states in our DFT code (244 atoms): 364 s on 32 vCPUs (AMD EPYC).", "HSE06 relaxation of a reaction's end in our DFT code, 2 runs (245 atoms): 507 to 1,568 s each on 16 vCPUs (AMD EPYC, Intel Xeon).", "HSE06 elastic band in our DFT code (245 atoms): 5,382 s on 32 vCPUs (AMD EPYC).", "HSE06 single point with a search for lower states in our DFT code, 4 runs (243 to 245 atoms): 29 to 40 s each on one H100.", "HSE06 relaxation of a reaction's end in our DFT code (243 atoms): 22 s on one H100.", "HISS single point with a search for lower states in our DFT code, 4 runs (243 to 245 atoms): 43 to 52 s each on one H100.", "HISS single point with a search for lower states in our DFT code (244 atoms): 365 s on 32 vCPUs (AMD EPYC).", "RPBE single point with a search for lower states in our DFT code, 5 runs (243 to 245 atoms): 56 to 190 s each on 16 vCPUs (AMD EPYC, Intel Xeon).", "r²SCAN+rVV10 single point with a search for lower states in our DFT code, 5 runs (243 to 245 atoms): 101 to 221 s each on 16 vCPUs (AMD EPYC, Intel Xeon).", "LC-ωPBE single point with a search for lower states in our DFT code, 4 runs (243 to 245 atoms): 58 to 76 s each on one H100.", "LC-ωPBE single point with a search for lower states in our DFT code (244 atoms): 57 s on one H200.", "r²SCAN displacements of hydrogen in our DFT code, 3 runs (245 atoms): 373 to 694 s each on 16 vCPUs (AMD EPYC, Intel Xeon)."]}